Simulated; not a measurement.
{"formula": "Ag3Au4Sn2", "space_group": "P-1", "property": "Mössbauer parameters", "of": {"nucleus": "197Au"}, "method": {"name": "r²SCAN", "program": "dft", "known_error": "Those of linear gold(I) were 11 to 38% too small, and those of square-planar gold(III) up to 1.9 mm/s off, most of all where the measured one is near zero."}, "notes": ["Spin–orbit coupling is left out, which can move the gradients at and beside Au and Sn. In our tests it moved some heavy elements' by next to nothing, and Bi's in Bi₂Se₃ by over half.", "The remaining notes are on the crystal's structure and ground state.", "The crystal's structure is within 0.1 Å of space group C2/m."], "structure": {"cell": {"a": 4.383, "b": 4.979, "c": 8.835, "alpha": 79.26, "beta": 89.74, "gamma": 63.97}, "sites": [["Ag", "1a", 0, 0, 0], ["Ag", "2i", 0.3368, 0.3266, 0.4466], ["Au", "2i", 0.0076, 0.9866, 0.3398], ["Au", "2i", 0.3377, 0.3257, 0.1119], ["Sn", "2i", 0.3299, 0.3396, 0.78]], "relaxed_in": "r²SCAN", "starting_structure": "a calculated one from the Alexandria database"}, "values": {"sites": {"Au1": {"isomer_shift_mm_per_s": null, "quadrupole_splitting_mm_per_s": -0.7, "Vzz_1e21_V_per_m2": -6.08, "asymmetry": 0.75, "Vzz_axis": "at 18° to its shortest bond (to Au)"}, "Au2": {"isomer_shift_mm_per_s": null, "quadrupole_splitting_mm_per_s": 0.46, "Vzz_1e21_V_per_m2": 4.2, "asymmetry": 0.4, "Vzz_axis": "at 50° to its shortest bond (to Ag)"}}}, "ground_state": {"method": "r²SCAN", "program": "dft", "energy_above_hull_meV_per_atom": 63, "magnetic_order": "none"}, "notes_on_the_results": {"notes": ["The parameters are for atoms at rest. Velocities are for the γ ray of 77.3 keV. The splitting has the sign of eQVzz, for the ground level's tabulated quadrupole moment Q of +547 mb (Stone, IAEA, INDC(NDS)-0833, 2021). A site's number counts its element's sites in the structure's order.", "At Au1 the isomer shift comes out as +1.35 mm/s.", "At Au2 the isomer shift comes out as +1.58 mm/s.", "By Löwdin's projections in the DFT code, Au1's d orbitals hold 9.75 electrons, and dxy + dx²−y² − (dxz + dyz)/2 − dz² is −0.02, with z along the axis of Vzz; Au2's d orbitals hold 9.73 electrons, and dxy + dx²−y² − (dxz + dyz)/2 − dz² is +0.02, with z along the axis of Vzz. These counts move charge from anions to cations, so they compare only between sites with like neighbours, and to about 0.03 electron. A positive imbalance makes Vzz more positive, but uneven p orbitals, which aren't counted, often outweigh it.", "The isomer shift is against a source in Pt, from the density at the nucleus by a straight line that is fitted to the measured shifts of 12 sites. It misses those by nearly a fifth of their range, so the shift isn't given as a value."]}, "run_times": {"this_property": ["r²SCAN single point with electric field gradients (9 atoms, 2,720 k-points): 2.1 min on 16 vCPUs (Intel Xeon).", "r²SCAN single point with electric field gradients on a coarser k-mesh as a check (9 atoms, 1,248 k-points): 58 s on 16 vCPUs (Intel Xeon).", "r²SCAN single point (9 atoms, 550 k-points): 31 s on 16 vCPUs (AMD EPYC).", "Together these used 57 vCPU-minutes."]}}